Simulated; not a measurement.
{"formula": "LaPtGa", "space_group": "Pnma", "property": "orbital make-up of the electronic states", "method": {"name": "r²SCAN, with Löwdin's projections of the states", "program": "our DFT code", "known_error": "In our tests on 61 crystals, our DFT code and VASP agreed within 0.05 eV on a centre and 1 point on a share nine times in ten, but another choice of orbitals often changes a share by 10 to 60% of itself, and typically moves a centre by 0.1 eV, or by 0.3 for an early metal's d and 0.7 for a metal's p."}, "notes": ["Our DFT code projects the states on free atoms' orbitals, made orthogonal by Löwdin's method, and our own script averages over energy, so counts and shares are approximate.", "A shell's centre is the mean energy of the middle 80% of its filled states, over all its element's atoms, and its marks are the means around their 10% and 90% points. Its count includes its share of the bonds, so a formally empty shell has one too.", "Energies are from the Fermi level, and states are counted down to −12 eV, or −17 for La 5d, Ga 4s and Ga 4p. A shell may have gaps between its marks, so its centre is a mean and needn't be a level. Weight in a distant band can pull a mark far out, and the centre too.", "Densities of states are of both spins, and are converged to about 5%, except beside narrow peaks and in dips. Those at the Fermi level are averaged over about 0.1 eV, so beside a steep edge they take in its tail.", "The rest of the states lies in shells that aren't named, such as most elements' outer s, or in no orbital, as between the atoms. Most metals' empty p shells aren't projected on, so their neighbours' counts and shares take in part of that weight.", "The d shell of La is wide enough to take in part of the neighbours' states, so its weight in the filled states and at the Fermi level can be too high.", "The f shell of La is empty in the free atom, so its count is mixed in from other states, and its weight in the filled states and at the Fermi level depends much on the projection.", "These states are calculated without spin–orbit coupling, which would split Pt 5d."], "caution": "The crystal's structure or ground state is in some doubt; see the notes after the results.", "values": {"filled_shells": {"La 5d": {"electrons_per_atom": 2.2, "centre_eV": -2.81, "lower_mark_eV": -6.5, "upper_mark_eV": -0.4}, "La 4f": {"electrons_per_atom": 0.2, "centre_eV": -2.1, "lower_mark_eV": -4.4, "upper_mark_eV": -0.3}, "Pt 5d": {"electrons_per_atom": 8.9, "centre_eV": -3.54, "lower_mark_eV": -4.6, "upper_mark_eV": -2.4}, "Ga 4s": {"electrons_per_atom": 1.2, "centre_eV": -6.45, "lower_mark_eV": -8.0, "upper_mark_eV": -1.9}, "Ga 4p": {"electrons_per_atom": 2.0, "centre_eV": -2.7, "lower_mark_eV": -5.4, "upper_mark_eV": -0.4}}, "states_at_the_fermi_level_per_eV_per_atom": 0.5, "mean_states_per_eV_per_atom_in_ranges_from_the_fermi_level": {"−1.5 to 0 eV": 0.5, "−0.3 to 0 eV": 0.45, "0 to 0.3 eV": 0.57, "0 to 1.5 eV": 0.63}, "shares_at_the_fermi_level_percent": {"La 5d": 40, "Ga 4p": 31, "Pt 5d": 10, "La 4f": 5, "Ga 4s": 3, "the rest": 11}, "states_at_the_fermi_level_per_eV_per_atom_of_its_element": {"La 5d": 0.61, "La 4f": 0.083, "Pt 5d": 0.16, "Ga 4s": 0.044, "Ga 4p": 0.46}}, "structure": {"cell": {"a": 7.28, "b": 4.54, "c": 7.839}, "sites": [["La", "4c", 0.0244, 0.25, 0.1948], ["Pt", "4c", 0.2848, 0.25, 0.9002], ["Ga", "4c", 0.1623, 0.25, 0.5746]], "relaxed_in": "r²SCAN", "starting_structure": "a calculated one from the Materials Project"}, "ground_state": {"method": "r²SCAN", "program": "our DFT code", "energy_above_hull_meV_per_atom": 0, "magnetic_order": "none"}, "notes_on_the_results": {"notes": ["Within 1.5 eV of the Fermi level the density of states, per eV and atom and averaged over about 0.1 eV, is highest (0.96) at +1.40 eV. Within 1.5 eV of the Fermi level it is lowest (0.23) at −1.45 eV.", "The remaining notes are on the crystal's structure and ground state.", "Only estimates put some other structures of this formula higher, so one may still be lower. They rest partly on a stored DFT result in ABINIT's r²SCAN, shifted by a fit to the scale of our DFT code's r²SCAN, and partly on a structure that a learned potential relaxed, and DFT didn't."]}, "run_times": {"this_property": ["Our DFT code, r²SCAN single point with density of states (12 atoms, 200 k-points, 1,215-point k-mesh for the density of states): 32 s on 16 vCPUs (AMD EPYC)."]}}